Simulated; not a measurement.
{"material": "amorphous Al₅₉Nb₄₁ oxide", "family": "amorphous high-κ oxides", "design": {"base": "Al", "second": "Nb", "second_percent": 41, "third": null, "third_percent": 0, "fourth": null, "fourth_percent": 0, "nitrogen": 0}, "nominal_atomic_percent": {"Al": 20.27, "Nb": 14.09, "O": 65.64}, "method": "One cell of this glass, which learned potentials quenched from the melt and DFT then relaxed. One cell's values scatter about the glass's. Springs kept the hot anions from pairing. So fast a quench leaves more disorder than a real glass has, and the composition may really crystallise or unmix. VASP then calculated the cells in r²SCAN+rVV10 at one k-point, without spin. A cell counts as relaxed if no force is over 0.15 eV/Å. A learned potential proposes how the ions follow a strain or a field, and directions in which it slides are pinned. That can leave one cell's modulus a fifth too high. The moduli are Voigt's averages, an upper bound. Neighbours are counted within 1.32 times the cation's usual distance to its three nearest anions, and their means are over the cations. The mean bond length averages each kind of bond's median. The formation energy is from the elements' crystals and molecules, whose runs had their own cutoff and k-meshes, with no correction. The electrons' responses are plain r²SCAN's. The spectrum is of independent electrons on a finer mesh, with the empty bands raised by HSE06's shift. Tauc's line is fitted where α is 30,000 to 200,000 per cm, and no gap is given where it ends well below the cells' lowest transitions. The index is at 633 nm, from ε∞ in a finite field, with that spectrum's dispersion.", "check_against_measurements": {"summary": "Against measurements on dense films and bulk glasses of oxides and oxynitrides, this method's mean error, and its root-mean-square error in a change, were: density 1% low and 5% (45 cases); Young's modulus 18% low and 21% (29 cases); index 1% high and 3% (34 cases); dielectric constant κ 3% low and 37% (76 cases); Tauc gap 13% low and 23% (31 cases, and 1 with no value). Over amorphous materials of all sorts, they were 1% high and 2% for 50 bond lengths, and 1% high and 13% for 53 coordination numbers. No formation energy or thermal conductivity was compared.", "properties": {"density": {"bar": "met", "least_change_taken_as_resolved": "12%"}, "Young's modulus": {"bar": "missed, with an error in a change of 21% (23% among films), against a bar of 11% and 64% for predicting no change", "least_change_taken_as_resolved": "26%"}, "refractive index": {"bar": "missed, with an error in a change of 4.1% among films, against a bar of 3.5% and 19% for predicting no change", "least_change_taken_as_resolved": "7%"}, "dielectric constant κ": {"bar": "missed, with an error in a change of 37% (45% among films), against a bar of 15% and 90% for predicting no change", "least_change_taken_as_resolved": "57%"}, "Tauc gap": {"bar": "missed, with an error in a change of 23%, against a bar of 9% and 39% for predicting no change", "least_change_taken_as_resolved": "26%"}, "mean bond length": {"bar": "missed, with an error in a change of 2.7% among films, against a bar of 2% and 22% for predicting no change", "least_change_taken_as_resolved": "4%"}, "mean coordination number": {"bar": "missed, with an error in a change of 13% (15% among films), against a bar of 10% and 69% for predicting no change", "least_change_taken_as_resolved": "17%"}}}, "atoms_in_the_cell": {"Al": 20, "Nb": 14, "O": 65}, "density_g_per_cm3": 3.937, "youngs_modulus_gpa": 92.158, "mean_coordination": 4.824, "mean_bond_length_angstrom": 1.876, "formation_energy_ev_per_atom": -3.02, "static_dielectric_constant": 13.97, "refractive_index": 1.931, "tauc_gap_ev": 4.423, "bulk_modulus_gpa": 74.241, "shear_modulus_gpa": 35.634, "electronic_dielectric_constant": 3.595, "hse06_gap_between_levels_at_gamma_ev": 4.069, "failures": [], "structure_from_the_learned_potential": {"cubic_cell_side_angstrom": 10.65, "positions_angstrom": {"Al": [[1.847, 0.667, 6.919], [3.944, 9.125, 7.164], [2.174, 4.753, 4.109], [5.374, 10.411, 2.472], [7.226, 1.655, 1.787], [6.034, 1.553, 9.543], [3.1, 6.61, 6.522], [2.859, 2.302, 9.366], [0.402, 3.139, 8.649], [6.473, 9.966, 8.088], [4.105, 2.038, 1.277], [7.13, 8.899, 10.642], [7.664, 7.045, 7.882], [10.407, 2.905, 5.348], [3.668, 10.296, 9.769], [2.627, 7.591, 9.509], [1.076, 0.307, 4.364], [7.185, 1.836, 6.445], [5.944, 6.21, 5.325], [4.348, 5.108, 10.612]], "Nb": [[9.211, 7.164, 4.793], [2.817, 8.202, 3.927], [4.007, 2.004, 4.763], [10.604, 1.918, 2.134], [9.218, 6.517, 1.695], [7.937, 3.993, 4.094], [4.997, 7.434, 2.087], [0.013, 5.438, 6.944], [8.382, 10.108, 4.294], [8.379, 4.245, 9.711], [9.495, 0.611, 10.096], [10.566, 8.692, 7.523], [1.469, 4.875, 0.641], [4.904, 3.935, 7.449]], "O": [[2.652, 6.333, 4.701], [9.428, 7.023, 7.74], [5.557, 9.438, 6.781], [9.172, 5.344, 5.505], [3.335, 8.317, 5.741], [9.942, 0.236, 3.592], [8.248, 7.763, 0.785], [1.047, 8.039, 8.81], [7.223, 7.02, 6.173], [3.758, 3.678, 0.791], [9.299, 8.922, 5.694], [1.421, 9.311, 3.773], [10.271, 7.189, 3.168], [3.492, 3.585, 3.952], [7.72, 0.266, 5.751], [3.576, 2.975, 6.492], [0.44, 3.252, 0.951], [10.416, 3.475, 7.041], [1.806, 4.945, 2.4], [3.122, 10.429, 8.042], [3.294, 8.813, 10.515], [1.848, 3.729, 9.595], [7.874, 10.461, 10.601], [5.747, 1.41, 0.822], [5.866, 9.042, 1.288], [7.961, 8.352, 3.722], [7.161, 8.465, 8.878], [7.022, 0.259, 2.942], [6.444, 4.582, 4.903], [3.162, 1.119, 0.032], [0.277, 7.133, 5.834], [7.061, 0.997, 8.087], [6.614, 3.383, 7.28], [5.501, 6.841, 3.739], [5.452, 6.137, 0.856], [4.756, 4.961, 8.962], [3.172, 7.223, 2.263], [7.086, 3.086, 2.756], [2.845, 0.576, 5.329], [7.474, 5.599, 8.871], [3.565, 7.59, 8.021], [4.634, 5.682, 6.392], [8.602, 4.876, 0.779], [1.52, 1.73, 8.3], [8.488, 2.716, 5.468], [9.914, 3.053, 3.501], [4.555, 2.372, 8.846], [5.718, 1.817, 5.33], [1.072, 9.737, 6.548], [5.426, 10.423, 9.499], [8.242, 5.755, 3.214], [4.359, 9.211, 3.299], [0.859, 4.338, 5.139], [9.583, 2.38, 9.368], [7.066, 2.971, 9.993], [4.318, 1.2, 2.84], [0.164, 6.224, 0.656], [0.241, 0.424, 0.568], [9.764, 10.066, 8.587], [1.809, 5.658, 7.322], [0.571, 1.385, 5.685], [10.17, 4.806, 8.935], [2.816, 6.068, 10.452], [1.51, 1.407, 3.008], [8.852, 1.684, 1.23]]}}, "structure_relaxed_by_dft": {"cubic_cell_side_angstrom": 10.67, "positions_angstrom": {"Al": [[1.846, 0.673, 6.936], [3.919, 9.133, 7.188], [2.178, 4.763, 4.095], [5.383, 10.404, 2.532], [7.232, 1.646, 1.805], [6.059, 1.549, 9.574], [3.115, 6.605, 6.532], [2.875, 2.3, 9.386], [0.412, 3.154, 8.673], [6.468, 9.993, 8.073], [4.128, 2.032, 1.293], [7.083, 8.953, 10.634], [7.689, 7.064, 7.888], [10.43, 2.917, 5.365], [3.679, 10.305, 9.805], [2.628, 7.592, 9.528], [1.088, 0.312, 4.362], [7.211, 1.845, 6.458], [5.966, 6.205, 5.351], [4.344, 5.105, 10.645]], "Nb": [[9.25, 7.165, 4.768], [2.831, 8.201, 3.946], [4.016, 2.026, 4.794], [10.611, 1.929, 2.143], [9.205, 6.557, 1.651], [7.971, 4.006, 4.094], [5.044, 7.43, 2.112], [0.023, 5.453, 6.947], [8.409, 10.122, 4.317], [8.394, 4.253, 9.706], [9.498, 0.625, 10.108], [10.581, 8.718, 7.543], [1.437, 4.899, 0.636], [4.948, 3.932, 7.477]], "O": [[2.681, 6.324, 4.716], [9.453, 7.043, 7.738], [5.518, 9.487, 6.78], [9.191, 5.351, 5.516], [3.281, 8.329, 5.776], [9.962, 0.251, 3.602], [8.208, 7.8, 0.756], [1.051, 8.028, 8.806], [7.243, 7.031, 6.184], [3.776, 3.676, 0.813], [9.334, 8.936, 5.685], [1.459, 9.343, 3.769], [10.289, 7.201, 3.152], [3.488, 3.586, 3.957], [7.715, 0.26, 5.769], [3.599, 2.983, 6.515], [0.4, 3.287, 0.96], [10.451, 3.492, 7.059], [1.772, 4.98, 2.399], [3.107, 10.434, 8.08], [3.272, 8.825, 10.535], [1.854, 3.72, 9.643], [7.879, 10.497, 10.615], [5.768, 1.436, 0.812], [5.851, 9.076, 1.301], [7.978, 8.37, 3.723], [7.165, 8.495, 8.863], [7.033, 0.254, 2.962], [6.487, 4.592, 4.932], [3.193, 1.121, 0.029], [0.284, 7.139, 5.824], [7.068, 0.999, 8.101], [6.67, 3.395, 7.317], [5.532, 6.825, 3.764], [5.452, 6.15, 0.849], [4.77, 4.944, 8.994], [3.219, 7.221, 2.281], [7.111, 3.079, 2.775], [2.86, 0.587, 5.358], [7.494, 5.607, 8.854], [3.581, 7.585, 8.044], [4.655, 5.682, 6.417], [8.596, 4.917, 0.751], [1.531, 1.748, 8.309], [8.52, 2.724, 5.491], [9.926, 3.07, 3.514], [4.577, 2.363, 8.855], [5.736, 1.862, 5.354], [1.052, 9.773, 6.566], [5.446, 10.419, 9.526], [8.284, 5.759, 3.195], [4.398, 9.196, 3.373], [0.864, 4.344, 5.134], [9.607, 2.396, 9.381], [7.102, 2.965, 10.003], [4.337, 1.185, 2.858], [0.142, 6.267, 0.636], [0.231, 0.443, 0.555], [9.786, 10.088, 8.618], [1.819, 5.66, 7.335], [0.582, 1.396, 5.687], [10.214, 4.822, 8.965], [2.811, 6.066, 10.465], [1.504, 1.424, 3.011], [8.863, 1.696, 1.246]]}}, "run_times": ["melt and quench on the learned potential PET-MAD-S 1.6 (with VASP's single points, to correct its pressure), 6 runs (99 atoms): 4,131 to 8,561 s each on 4 vCPUs (AMD EPYC, Intel Xeon).", "r²SCAN+rVV10 relaxation in VASP, 6 runs (99 atoms): 363 to 1,526 s each on 16 vCPUs (AMD EPYC).", "r²SCAN response to a field in VASP, 4 runs (99 atoms): 1,070 to 2,387 s each on 16 vCPUs (AMD EPYC, Intel Xeon).", "r²SCAN+rVV10 force constants in VASP, 4 runs (99 atoms): 497 to 688 s each on 16 vCPUs (AMD EPYC).", "r²SCAN+rVV10 elastic constants in VASP, 6 runs (99 atoms): 537 to 1,365 s each on 16 vCPUs (AMD EPYC, Intel Xeon).", "HSE06 levels in VASP, 4 runs (99 atoms): 109 to 244 s each on 16 vCPUs (AMD EPYC, Intel Xeon).", "r²SCAN optical spectrum in VASP, 4 runs (99 atoms): 802 to 1,163 s each on 16 vCPUs (AMD EPYC, Intel Xeon)."]}